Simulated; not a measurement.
{"material": "amorphous Pr₀.₉Ti₀.₁O₀.₉₄N₀.₄ on 4H-SiC", "family": "amorphous insulators on GaN and silicon carbide", "design": {"channel": "4H-SiC", "host": "Pr", "guest": "Ti", "share": 0.1, "nitrogen": 0.3}, "what": "one cell of amorphous Pr₀.₉Ti₀.₁O₀.₉₄N₀.₄", "formula": "Pr36Ti4N16O38", "method": "Quenched from the melt with the learned potential PET-MAD, which also gave the vibrations, and relaxed with its cell in r²SCAN (our DFT code). The gap with vibrations is from one snapshot, so its difference from the gap at rest is noisy. A gap is at Γ. It passes over one filled level for every 20 anions, and up to as many empty ones that are spread over fewer than ten atoms. The optical permittivity is from r²SCAN in VASP.", "check_against_measurements": {"summary": "Barriers for holes were compared with 18 photoemission values from three groups, mostly of simple oxides on GaN. A change of insulator within one group's values was 0.63 eV off, against 1.03 eV for predicting no change, but among the metal oxides alone it was hardly better than predicting no change. Barriers for electrons failed the same check (1.6 eV off, no better than no change), and oxynitrides, the interface's own dipole and the other properties are unchecked.", "properties": {"barrier for holes": {"bar": "missed, with an error in a change of 0.63 eV, where 0.5 was allowed and predicting no change gives 1.03", "least_change_taken_as_resolved": "0.65 eV"}}, "failed": {"barrier for electrons": "an error in a change of 1.63 eV, against a bar of 0.50 and 1.60 for predicting no change"}}, "known_limit": "Against 12 measured cases on GaN and SiC, ten of this method's conduction edges were within about 0.8 eV, as often high as low. MgO's was about 3 eV too low, and that of an oxide of Al and Ti 1.5 eV too high. So a change in the barrier for electrons between insulators was no better than predicting none. Where our DFT code holds a lanthanide's 4f shell in the core, it uses pslibrary's PAW files with an added f projector. That projector was set by agreement with VASP, so a repeat in VASP isn't wholly independent.", "caveats": ["The learned potential treated Pr as La. DFT has Pr with its 4f shell in the core, so the edges leave out any 4f levels.", "By our own rule, a cell is partly crystallised if its cations' strongest Bragg peak is over half a perfect crystal's. Glassy ones have 0.15 to 0.4 of it, and some lie between.", "The hybrid's gaps of these glasses can miss those of real films by about 2 eV either way. Silica's is 9.9 eV against a measured 8.9 (Afanas'ev and Stesmans, 2000), and MgO's barriers on GaN are 2.3 eV for holes and 0.1 for electrons, against a measured 1.2 and 2.8 (Supardan and colleagues, 2019)."], "quench_ps": 13.8, "partly_crystallised": false, "density_g_cm3": 5.756, "optical_permittivity_zz": 4.752, "gap_ev": {"r2scan": 1.934, "hse06": 2.633, "dielectric_dependent_pbe0": 3.092, "dielectric_dependent_pbe0_with_vibrations": 2.875}, "cations": {"Pr": {"anions_around": 5.833, "median_bond_angstrom": 2.467}, "Ti": {"anions_around": 4.0, "median_bond_angstrom": 1.869}}, "largest_force_left_ev_angstrom": 0.06, "structure_from_learned_potential": {"lattice_angstrom": [[12.248, 0.0, 0.0], [0.0, 12.248, 0.0], [0.0, 0.0, 12.248]], "sites_fractional": [["Pr", 0.566, 0.7953, 0.7106], ["Pr", 0.5404, 0.5156, 0.5175], ["N", 0.4483, 0.4429, 0.667], ["Pr", 0.3556, 0.0564, 0.4815], ["O", 0.4469, 0.4523, 0.099], ["N", 0.9628, 0.7344, 0.5884], ["N", 0.4581, 0.8484, 0.1274], ["Pr", 0.5015, 0.0455, 0.2387], ["O", 0.7628, 0.8311, 0.3458], ["Pr", 0.7923, 0.0536, 0.7399], ["N", 0.0147, 0.2028, 0.0946], ["O", 0.3983, 0.6746, 0.2713], ["Pr", 0.3678, 0.7256, 0.4639], ["Ti", 0.0992, 0.2835, 0.9994], ["O", 0.9864, 0.2301, 0.339], ["O", 0.5334, 0.3969, 0.3302], ["O", 0.6053, 0.0957, 0.7717], ["N", 0.3755, 0.1564, 0.836], ["O", 0.4241, 0.5555, 0.8868], ["Ti", 0.461, 0.038, 0.7776], ["Pr", 0.0181, 0.8006, 0.771], ["O", 0.7151, 0.4929, 0.9685], ["Pr", 0.0447, 0.5952, 0.4866], ["N", 0.1334, 0.4986, 0.6136], ["Pr", 0.8439, 0.3461, 0.9367], ["O", 0.552, 0.3329, 0.8627], ["Pr", 0.6237, 0.4376, 0.1513], ["O", 0.1815, 0.7483, 0.4084], ["O", 0.231, 0.3472, 0.3369], ["Pr", 0.1609, 0.1944, 0.2411], ["Pr", 0.2823, 0.8551, 0.7783], ["Pr", 0.6288, 0.189, 0.9541], ["Pr", 0.5833, 0.7581, 0.2628], ["Pr", 0.3628, 0.3614, 0.9409], ["O", 0.6103, 0.622, 0.1368], ["N", 0.4566, 0.9056, 0.8545], ["N", 0.0177, 0.4123, 0.9625], ["Pr", 0.8494, 0.5832, 0.7106], ["O", 0.826, 0.1564, 0.579], ["O", 0.3564, 0.5314, 0.4515], ["Pr", 0.2931, 0.5676, 0.7295], ["Pr", 0.8157, 0.3459, 0.5443], ["Pr", 0.7675, 0.6747, 0.0006], ["N", 0.1831, 0.6982, 0.8332], ["O", 0.2958, 0.0388, 0.2011], ["N", 0.3846, 0.9923, 0.6553], ["Pr", 0.3342, 0.4872, 0.2564], ["O", 0.2164, 0.4437, 0.857], ["O", 0.6296, 0.7267, 0.8863], ["O", 0.9089, 0.9386, 0.8279], ["O", 0.8567, 0.5342, 0.5115], ["O", 0.1311, 0.9339, 0.6587], ["Pr", 0.2566, 0.3713, 0.5229], ["Pr", 0.7697, 0.737, 0.5044], ["Pr", 0.8489, 0.1807, 0.2105], ["N", 0.8568, 0.3999, 0.7308], ["O", 0.9085, 0.9946, 0.1536], ["O", 0.9236, 0.6609, 0.8763], ["O", 0.3971, 0.7246, 0.6572], ["O", 0.1665, 0.0526, 0.4259], ["Pr", 0.5867, 0.5125, 0.8159], ["Pr", 0.973, 0.0469, 0.9734], ["Pr", 0.1148, 0.5804, 0.9684], ["Pr", 0.4948, 0.262, 0.6797], ["Ti", 0.596, 0.2755, 0.401], ["O", 0.2532, 0.6023, 0.1047], ["N", 0.7277, 0.827, 0.1104], ["O", 0.1838, 0.9833, 0.8975], ["O", 0.1087, 0.2483, 0.6205], ["N", 0.2422, 0.2634, 0.0635], ["N", 0.6988, 0.0289, 0.2517], ["O", 0.6635, 0.6206, 0.6623], ["O", 0.0898, 0.2053, 0.8658], ["Pr", 0.7291, 0.0269, 0.4512], ["Pr", 0.0582, 0.3749, 0.7529], ["Pr", 0.2057, 0.116, 0.7309], ["Pr", 0.0703, 0.8828, 0.4873], ["N", 0.5263, 0.1444, 0.4111], ["O", 0.7386, 0.2523, 0.3689], ["O", 0.9129, 0.9846, 0.4487], ["O", 0.3334, 0.2151, 0.5905], ["N", 0.8113, 0.1452, 0.9066], ["O", 0.5748, 0.6963, 0.4518], ["Pr", 0.5844, 0.9042, 0.9993], ["Pr", 0.2953, 0.8432, 0.2267], ["O", 0.7273, 0.2886, 0.0976], ["Pr", 0.3114, 0.0744, 0.0058], ["Ti", 0.7924, 0.915, 0.2116], ["Pr", 0.0109, 0.1443, 0.4935], ["Pr", 0.4262, 0.6504, 0.0461], ["O", 0.7012, 0.8908, 0.603], ["O", 0.4132, 0.8973, 0.3656], ["O", 0.6252, 0.3378, 0.5406], ["O", 0.5098, 0.0835, 0.0541]]}, "structure_after_r2scan": {"lattice_angstrom": [[11.674, -0.138, 0.005], [-0.138, 12.623, -0.471], [0.005, -0.471, 11.953]], "sites_fractional": [["Pr", 0.5901, 0.781, 0.7234], ["Pr", 0.5534, 0.5278, 0.5176], ["N", 0.4488, 0.4439, 0.6553], ["Pr", 0.3365, 0.0614, 0.4713], ["O", 0.4515, 0.4649, 0.101], ["N", 0.9823, 0.7065, 0.597], ["N", 0.4513, 0.8403, 0.1198], ["Pr", 0.473, 0.0456, 0.2335], ["O", 0.7582, 0.8684, 0.3595], ["Pr", 0.8204, 0.0562, 0.716], ["N", 0.0049, 0.2242, 0.1017], ["O", 0.4149, 0.6791, 0.2797], ["Pr", 0.3892, 0.7497, 0.4825], ["Ti", 0.0928, 0.2983, 0.0033], ["O", 0.9569, 0.2335, 0.3577], ["O", 0.4901, 0.4026, 0.3418], ["O", 0.6114, 0.1095, 0.7057], ["N", 0.3915, 0.1469, 0.8266], ["O", 0.424, 0.5511, 0.8849], ["Ti", 0.4755, 0.0341, 0.7452], ["Pr", 0.0182, 0.7882, 0.7871], ["O", 0.7114, 0.4922, 0.9746], ["Pr", 0.0685, 0.5598, 0.4661], ["N", 0.1378, 0.4654, 0.6089], ["Pr", 0.8265, 0.3431, 0.9141], ["O", 0.5582, 0.3307, 0.8469], ["Pr", 0.6321, 0.437, 0.1611], ["O", 0.1964, 0.7269, 0.3944], ["O", 0.1831, 0.4144, 0.3461], ["Pr", 0.1424, 0.2432, 0.2476], ["Pr", 0.3021, 0.8522, 0.8176], ["Pr", 0.6106, 0.1756, 0.9279], ["Pr", 0.5934, 0.7746, 0.2723], ["Pr", 0.3659, 0.3761, 0.9359], ["O", 0.6388, 0.6234, 0.1607], ["N", 0.5057, 0.9213, 0.8331], ["N", 0.0085, 0.4076, 0.9447], ["Pr", 0.8778, 0.5564, 0.6889], ["O", 0.7945, 0.1329, 0.5255], ["O", 0.3607, 0.5606, 0.4692], ["Pr", 0.2926, 0.5711, 0.7274], ["Pr", 0.8324, 0.3244, 0.5071], ["Pr", 0.7725, 0.6713, 0.0119], ["N", 0.1915, 0.7001, 0.8465], ["O", 0.2851, 0.109, 0.216], ["N", 0.3757, 0.9791, 0.6324], ["Pr", 0.3285, 0.5089, 0.2581], ["O", 0.2161, 0.447, 0.85], ["O", 0.6158, 0.7135, 0.9105], ["O", 0.9166, 0.9391, 0.8232], ["O", 0.8827, 0.5016, 0.4895], ["O", 0.1562, 0.8981, 0.6967], ["Pr", 0.2857, 0.3832, 0.5123], ["Pr", 0.8025, 0.7784, 0.516], ["Pr", 0.8231, 0.1914, 0.1994], ["N", 0.8671, 0.3739, 0.7108], ["O", 0.9158, 0.0157, 0.1658], ["O", 0.9298, 0.6484, 0.8835], ["O", 0.4066, 0.7252, 0.6771], ["O", 0.1548, 0.0034, 0.4327], ["Pr", 0.5946, 0.5071, 0.8098], ["Pr", 0.9727, 0.0551, 0.9752], ["Pr", 0.1141, 0.5766, 0.9648], ["Pr", 0.4913, 0.2617, 0.6637], ["Ti", 0.5773, 0.2925, 0.39], ["O", 0.2497, 0.6327, 0.1175], ["N", 0.7393, 0.8345, 0.1179], ["O", 0.1851, 0.9878, 0.9202], ["O", 0.028, 0.1546, 0.6489], ["N", 0.2362, 0.3124, 0.0801], ["N", 0.6846, 0.0389, 0.2473], ["O", 0.6865, 0.6077, 0.6695], ["O", 0.1191, 0.1981, 0.8817], ["Pr", 0.6561, 0.0213, 0.4667], ["Pr", 0.0654, 0.3368, 0.7395], ["Pr", 0.1976, 0.0854, 0.7312], ["Pr", 0.101, 0.8476, 0.5194], ["N", 0.5128, 0.1602, 0.4155], ["O", 0.7109, 0.3141, 0.3139], ["O", 0.9261, 0.9253, 0.518], ["O", 0.2941, 0.2167, 0.5924], ["N", 0.8097, 0.1413, 0.8986], ["O", 0.5891, 0.7159, 0.4714], ["Pr", 0.591, 0.9094, 0.0108], ["Pr", 0.2815, 0.7956, 0.2241], ["O", 0.701, 0.2857, 0.073], ["Pr", 0.298, 0.1163, 0.0117], ["Ti", 0.7948, 0.9364, 0.2223], ["Pr", 0.9872, 0.0909, 0.4687], ["Pr", 0.4584, 0.6478, 0.0491], ["O", 0.7026, 0.9006, 0.6242], ["O", 0.4311, 0.9053, 0.3659], ["O", 0.63, 0.3463, 0.5278], ["O", 0.4971, 0.0832, 0.0516]]}, "run_times": ["r²SCAN and HSE06 on the channel's crystal in our DFT code (8 atoms): 8 s on 16 vCPUs (Intel Xeon).", "melt, quench and vibrations of the glass with PET-MAD, 6 runs (94 atoms): 745 to 2,291 s each on 4 vCPUs (AMD EPYC, Intel Xeon).", "r²SCAN relaxation of the glass in our DFT code, 6 runs (94 atoms): 591 to 1,099 s each on 16 vCPUs (Intel Xeon).", "levels of the glass in our DFT code, once with HSE06 and twice with dielectric-dependent PBE0, 6 runs (94 atoms): 451 to 552 s each on 16 vCPUs (Intel Xeon).", "melt and quench of the insulator on the channel with PET-MAD, 10 runs (270 atoms): 620 to 3,597 s each on 16 vCPUs (AMD EPYC, Intel Xeon).", "r²SCAN relaxation of the stack in our DFT code, 10 runs (366 atoms): 353 to 1,117 s each on 16 vCPUs (AMD EPYC, Intel Xeon)."]}